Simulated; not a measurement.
{"formula": "Sr2Zn3In4Al", "space_group": "P-4m2", "property": "optical response and colour of a metal", "method": {"name": "r²SCAN", "program": "dft", "known_error": "In our tests on 21 metals, its reflectance near 633 nm missed the measured one by 4 percentage points in the median, but by 19 to 28 in copper, TiN and AuAl₂, and in an earlier test by 38 in VN."}, "notes": ["The spectrum is that of independent particles, without local fields or spin–orbit coupling. The free electrons' damping isn't calculated, but taken as 0.1 eV. The transitions between bands are smeared by 0.1 eV, and their lifetimes, which would smooth peaks and dips, are left out.", "A reflectance is a flat surface's at normal incidence, and the colour is that of its mirror reflection in daylight. They and ε are means over polarisations. The film is free-standing and has that mean ε, and the sunlight is AM1.5G. The sphere is far smaller than the wavelength, and a value for a range is a mean over photon energy. The dip is the lowest clear local minimum from 390 to 750 nm, and its place is only rough.", "The lowest plasmon is taken as the first energy at which ε₁ rises through zero with an ε₂ under 2, or under 5 if that zero is sharp. The strongest peak of energy loss can lie far higher. Over 8 eV ε₁ often grazes zero, so the plasmon can be many eV wide, and another zero could have counted. Its energy hasn't been tested against measurement."], "values": {"unscreened_plasma_energy_of_free_electrons_eV": 5.12, "least_unscreened_plasma_energy_over_polarisations_eV": 3.87, "polarisation_of_plasmon_and_onset": "across c", "lowest_plasmon_eV": 11.37, "interband_onset_eV": null, "reflectance_percent": {"450 nm": 59, "550 nm": 56, "633 nm": 61, "650 nm": 61}, "permittivity_at_633_nm": {"ε1": -4.3, "ε2": 26}, "dip_in_reflectance": {"wavelength_nm": 520, "reflectance_percent": 55}, "interband_ε2": {"0.5 eV": 45, "0.75 eV": 23, "1 eV": 12, "1.25 eV": 12, "1.5 eV": 18, "2 eV": 24, "3 eV": 17, "5 eV": 4.2}, "plasmonic_quality_−ε1/ε2_at_633_nm": 0.16, "colour_CIELAB": {"L*": 81, "a*": 4, "b*": -1, "C*": 4}, "sunlight_absorbed_by_an_opaque_piece_percent": 40, "daylight_through_a_10_nm_film_percent": 20, "width_of_hyperbolic_range_eV": 0.0, "absorption_of_a_small_sphere_in_water_um2_per_um3": {"400 to 700 nm": 12, "700 to 1350 nm": 6.4}, "mean_interband_ε2_from_800_to_2500_nm": 19}, "structure": {"cell": {"a": 4.507, "c": 11.812}, "sites": [["Sr", "2g", 0, 0.5, 0.2498], ["Zn", "1a", 0, 0, 0], ["Zn", "2g", 0, 0.5, 0.6395], ["In", "1c", 0.5, 0.5, 0.5], ["In", "1d", 0, 0, 0.5], ["In", "2g", 0, 0.5, 0.8636], ["Al", "1b", 0.5, 0.5, 0]], "relaxed_in": "r²SCAN", "starting_structure": "a calculated one from the Alexandria database"}, "ground_state": {"method": "r²SCAN", "program": "dft", "energy_above_hull_meV_per_atom": 35, "magnetic_order": "none"}, "notes_on_the_results": {"notes": ["The free electrons' plasma energy is 5.12 eV (5.6 across c and 3.9 along c). The plasmon is given for light polarised across c, where the crystal conducts best. That polarisation's ε₁ first rises through zero at 1.27 eV, but with an ε₂ of 15 that is too damped to count as a plasmon. The lowest zero that is sharp, or has little loss, is the plasmon at 11.37 eV.", "Up to 8 eV, the mean ε₂ of the transitions between bands has a local peak of 32 at 1.8 eV. For light polarised across c, the ε₂ of the transitions between bands is already over 1 at 0.3 eV, the lowest energy that is looked at, so no onset is given. A clear window, in which it stays under 1 just above the plasmon, is looked for only where the plasmon lies under 5 eV.", "At 633 nm, by axis, ε is −9.3 + 28i across c and 5.7 + 23i along c. Depending on the polarisation, it reflects 65% across c and 53% along c, a contrast of 13 points by the unrounded values.", "Between 0.5 and 5 eV, a small sphere of it in water absorbs with its most prominent peak at 1.20 eV, where its cross-section for each volume is 9.4 μm² per μm³ and ε is −4.0 + 14i for the polarisation that absorbs most. By 5 eV that cross-section has risen further, to 109. The sphere's plasmon needs ε₁ near −3.5 and a small ε₂.", "From 1.80 eV to 2.53 eV, ε₁ is negative for one polarisation and positive for another, and that is the widest of several such stretches. But to count as hyperbolic it has to be larger in size than ε₂ in both, and no such range is 0.05 eV wide. Within that stretch it comes nearest at 1.91 eV, where ε is −8.4 + 31i across c and 6.3 + 23i along c."]}, "run_times": {"this_property": ["r²SCAN single point with independent-particle optics (10 atoms, 256 k-points, 128-point k-mesh for the optics, 134 bands, k·p interpolation between the k-points): 94 s on 4 vCPUs (AMD EPYC)."]}}